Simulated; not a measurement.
{"formula": "CrPO4", "space_group": "Imma", "property": "infrared spectrum", "method": {"name": "r²SCAN+U (U = 1 eV on Cr), from the harmonic vibrations at Γ and the Born charges, with those charges from Berry phases, and with the electronic permittivity in HSE06", "program": "dft", "known_error": "In our tests of r²SCAN on 200 measured infrared and Raman lines of 41 crystals, half of the frequencies were within 1.6% and nine in ten within 7%, soft ones worst, but no intensity was compared with a measurement; none of those tests was on a magnet."}, "notes": ["In our tests HSE06's electronic permittivity was 5% below the measured one in MnO, and 7 to 25% below PBEsol+U's in four oxides.", "By symmetry, the optical modes are 13Ag + 12B1g + 12B2g + 14B3g, seen in Raman spectra alone; 16B1u + 13B2u + 14B3u, seen in infrared spectra alone; and 11Au, seen in neither.", "Only a few kinds of bond are examined in naming a mode's motion, so it may also stretch others.", "The lines are at their harmonic, transverse frequencies. Stability away from Γ wasn't calculated. Intensities are areas, averaged over directions and for a mole of the formula as it's written. A relative one has the largest as 100, and is null where symmetry forbids the line. Brackets give the direction of the field that is absorbed. Only the main shares of the kinetic energy are given.", "The remaining notes are on the crystal's structure and ground state.", "In our tests on oxides, the gap in r²SCAN with a U missed measured ones by 0.5 eV on average, and was about as often too wide as too narrow.", "r²SCAN+U can choose the wrong magnetic order, or give one to a crystal that really has none."], "structure": {"cell": {"a": 10.451, "b": 12.935, "c": 6.316}, "sites": [["Cr", "4a", 0, 0, 0], ["Cr", "8g", 0.25, 0.1343, 0.25], ["P", "4e", 0, 0.25, 0.0823], ["P", "8g", 0.25, 0.5732, 0.25], ["O", "8h", 0, 0.1506, 0.9563], ["O", "8i", 0.1223, 0.25, 0.2271], ["O", "16j", 0.1389, 0.0096, 0.2151], ["O", "16j", 0.224, 0.1362, 0.5557]], "relaxed_in": "r²SCAN+U (U = 1 eV on Cr)", "starting_structure": "a measured one from the Crystallography Open Database"}, "values": {"infrared_active_lines": 43, "strongest_line_cm-1": 1171, "its_intensity_km_per_mol": 1132, "total_intensity_km_per_mol": 5326, "highest_polar_longitudinal_frequency_cm-1": 1295, "lines": [{"frequency_cm-1": 97, "symmetry": "B1g", "relative_intensity": null, "raman_active": true, "kinetic_energy": "O 45%, Cr 33%, P 22%", "motion": "shifts PO₄ groups"}, {"frequency_cm-1": 142, "symmetry": "B3g", "relative_intensity": null, "raman_active": true, "kinetic_energy": "O 54%, Cr 41%"}, {"frequency_cm-1": 143, "symmetry": "B2g", "relative_intensity": null, "raman_active": true, "kinetic_energy": "O 53%, P 25%, Cr 22%", "motion": "shifts PO₄ groups"}, {"frequency_cm-1": 144, "symmetry": "B3u (∥ a)", "relative_intensity": 0, "raman_active": false, "kinetic_energy": "O 47%, Cr 44%"}, {"frequency_cm-1": 157, "symmetry": "Ag", "relative_intensity": null, "raman_active": true, "kinetic_energy": "O 67%, P 32%", "motion": "shifts PO₄ groups"}, {"frequency_cm-1": 162, "symmetry": "B1u (∥ c)", "relative_intensity": 0, "raman_active": false, "kinetic_energy": "O 58%, Cr 21%, P 21%"}, {"frequency_cm-1": 162, "symmetry": "B3g", "relative_intensity": null, "raman_active": true, "kinetic_energy": "O 54%, Cr 25%, P 21%", "motion": "shifts PO₄ groups"}, {"frequency_cm-1": 173, "symmetry": "B1g", "relative_intensity": null, "raman_active": true, "kinetic_energy": "O 62%, Cr 23%, P 15%"}, {"frequency_cm-1": 176, "symmetry": "B1u (∥ c)", "relative_intensity": 0, "raman_active": false, "kinetic_energy": "O 44%, Cr 31%, P 25%", "motion": "shifts PO₄ groups"}, {"frequency_cm-1": 184, "symmetry": "B2u (∥ b)", "relative_intensity": 0, "raman_active": false, "kinetic_energy": "Cr 50%, O 49%"}, {"frequency_cm-1": 198, "symmetry": "Au", "relative_intensity": null, "raman_active": false, "kinetic_energy": "O 56%, Cr 35%"}, {"frequency_cm-1": 216, "symmetry": "B3u (∥ a)", "relative_intensity": 0, "raman_active": false, "kinetic_energy": "O 58%, P 23%, Cr 19%"}, {"frequency_cm-1": 226, "symmetry": "B2u (∥ b)", "relative_intensity": 0, "raman_active": false, "kinetic_energy": "Cr 45%, O 44%"}, {"frequency_cm-1": 232, "symmetry": "B1u (∥ c)", "relative_intensity": 0, "raman_active": false, "kinetic_energy": "Cr 46%, O 40%"}, {"frequency_cm-1": 232, "symmetry": "B1g", "relative_intensity": null, "raman_active": true, "kinetic_energy": "O 49%, Cr 45%"}, {"frequency_cm-1": 233, "symmetry": "Au", "relative_intensity": null, "raman_active": false, "kinetic_energy": "O 84%", "motion": "turns PO₄ groups"}, {"frequency_cm-1": 236, "symmetry": "B3g", "relative_intensity": null, "raman_active": true, "kinetic_energy": "O 61%, Cr 20%, P 19%"}, {"frequency_cm-1": 236, "symmetry": "B2g", "relative_intensity": null, "raman_active": true, "kinetic_energy": "O 84%"}, {"frequency_cm-1": 242, "symmetry": "B3u (∥ a)", "relative_intensity": 0, "raman_active": false, "kinetic_energy": "O 68%, P 19%"}, {"frequency_cm-1": 245, "symmetry": "Ag", "relative_intensity": null, "raman_active": true, "kinetic_energy": "O 73%, P 18%"}, {"frequency_cm-1": 254, "symmetry": "B3g", "relative_intensity": null, "raman_active": true, "kinetic_energy": "O 66%, P 18%, Cr 16%"}, {"frequency_cm-1": 256, "symmetry": "Ag", "relative_intensity": null, "raman_active": true, "kinetic_energy": "O 77%, P 19%", "motion": "shifts PO₄ groups"}, {"frequency_cm-1": 258, "symmetry": "Au", "relative_intensity": null, "raman_active": false, "kinetic_energy": "O 56%, Cr 29%"}, {"frequency_cm-1": 265, "symmetry": "B3u (∥ a)", "relative_intensity": 0, "raman_active": false, "kinetic_energy": "O 69%, Cr 18%"}, {"frequency_cm-1": 268, "symmetry": "B2g", "relative_intensity": null, "raman_active": true, "kinetic_energy": "O 98%", "motion": "turns PO₄ groups"}, {"frequency_cm-1": 270, "symmetry": "B1g", "relative_intensity": null, "raman_active": true, "kinetic_energy": "O 91%", "motion": "turns PO₄ groups"}, {"frequency_cm-1": 271, "symmetry": "B1u (∥ c)", "relative_intensity": 0, "raman_active": false, "kinetic_energy": "O 49%, Cr 44%"}, {"frequency_cm-1": 279, "symmetry": "B3u (∥ a)", "relative_intensity": 13, "raman_active": false, "kinetic_energy": "O 52%, Cr 46%"}, {"frequency_cm-1": 288, "symmetry": "B2u (∥ b)", "relative_intensity": 0, "raman_active": false, "kinetic_energy": "O 82%, P 15%", "motion": "turns PO₄ groups"}, {"frequency_cm-1": 296, "symmetry": "B1u (∥ c)", "relative_intensity": 0, "raman_active": false, "kinetic_energy": "O 58%, Cr 39%"}, {"frequency_cm-1": 312, "symmetry": "B2u (∥ b)", "relative_intensity": 0, "raman_active": false, "kinetic_energy": "O 74%, Cr 21%"}, {"frequency_cm-1": 315, "symmetry": "B1g", "relative_intensity": null, "raman_active": true, "kinetic_energy": "O 71%, Cr 26%"}, {"frequency_cm-1": 315, "symmetry": "B3g", "relative_intensity": null, "raman_active": true, "kinetic_energy": "O 57%, Cr 39%"}, {"frequency_cm-1": 331, "symmetry": "B2g", "relative_intensity": null, "raman_active": true, "kinetic_energy": "O 81%, P 18%", "motion": "shifts PO₄ groups"}, {"frequency_cm-1": 334, "symmetry": "Au", "relative_intensity": null, "raman_active": false, "kinetic_energy": "O 60%, Cr 39%"}, {"frequency_cm-1": 349, "symmetry": "Ag", "relative_intensity": null, "raman_active": true, "kinetic_energy": "Cr 51%, O 47%"}, {"frequency_cm-1": 349, "symmetry": "B1u (∥ c)", "relative_intensity": 0, "raman_active": false, "kinetic_energy": "Cr 60%, O 35%"}, {"frequency_cm-1": 351, "symmetry": "Au", "relative_intensity": null, "raman_active": false, "kinetic_energy": "Cr 58%, O 42%"}, {"frequency_cm-1": 355, "symmetry": "B2g", "relative_intensity": null, "raman_active": true, "kinetic_energy": "O 83%, Cr 16%", "motion": "bends PO₄ groups"}, {"frequency_cm-1": 360, "symmetry": "B3g", "relative_intensity": null, "raman_active": true, "kinetic_energy": "O 63%, P 28%", "motion": "shifts PO₄ groups"}, {"frequency_cm-1": 361, "symmetry": "B2u (∥ b)", "relative_intensity": 7, "raman_active": false, "kinetic_energy": "Cr 49%, O 45%"}, {"frequency_cm-1": 373, "symmetry": "B3u (∥ a)", "relative_intensity": 3, "raman_active": false, "kinetic_energy": "O 60%, Cr 36%"}, {"frequency_cm-1": 405, "symmetry": "B1g", "relative_intensity": null, "raman_active": true, "kinetic_energy": "O 57%, P 32%", "motion": "stretches Cr–O"}, {"frequency_cm-1": 410, "symmetry": "B1u (∥ c)", "relative_intensity": 3, "raman_active": false, "kinetic_energy": "O 80%", "motion": "bends PO₄ groups"}, {"frequency_cm-1": 413, "symmetry": "B1g", "relative_intensity": null, "raman_active": true, "kinetic_energy": "O 54%, Cr 43%", "motion": "stretches Cr–O"}, {"frequency_cm-1": 422, "symmetry": "Ag", "relative_intensity": null, "raman_active": true, "kinetic_energy": "O 91%", "motion": "bends PO₄ groups"}, {"frequency_cm-1": 423, "symmetry": "B3g", "relative_intensity": null, "raman_active": true, "kinetic_energy": "O 51%, Cr 33%, P 16%", "motion": "stretches Cr–O"}, {"frequency_cm-1": 425, "symmetry": "B2g", "relative_intensity": null, "raman_active": true, "kinetic_energy": "O 54%, Cr 43%"}, {"frequency_cm-1": 426, "symmetry": "B2u (∥ b)", "relative_intensity": 6, "raman_active": false, "kinetic_energy": "O 63%, Cr 33%", "motion": "stretches Cr–O"}, {"frequency_cm-1": 435, "symmetry": "B3u (∥ a)", "relative_intensity": 0, "raman_active": false, "kinetic_energy": "O 68%, Cr 29%", "motion": "stretches Cr–O"}, {"frequency_cm-1": 441, "symmetry": "B3g", "relative_intensity": null, "raman_active": true, "kinetic_energy": "O 75%, P 24%"}, {"frequency_cm-1": 446, "symmetry": "B1u (∥ c)", "relative_intensity": 31, "raman_active": false, "kinetic_energy": "Cr 51%, O 32%, P 16%", "motion": "stretches Cr–O"}, {"frequency_cm-1": 454, "symmetry": "Au", "relative_intensity": null, "raman_active": false, "kinetic_energy": "O 91%", "motion": "bends PO₄ groups"}, {"frequency_cm-1": 455, "symmetry": "B3u (∥ a)", "relative_intensity": 15, "raman_active": false, "kinetic_energy": "O 49%, Cr 33%, P 17%", "motion": "stretches Cr–O"}, {"frequency_cm-1": 457, "symmetry": "B1u (∥ c)", "relative_intensity": 0, "raman_active": false, "kinetic_energy": "O 65%, Cr 29%", "motion": "stretches Cr–O"}, {"frequency_cm-1": 457, "symmetry": "B2u (∥ b)", "relative_intensity": 21, "raman_active": false, "kinetic_energy": "O 49%, Cr 46%", "motion": "stretches Cr–O"}, {"frequency_cm-1": 461, "symmetry": "Ag", "relative_intensity": null, "raman_active": true, "kinetic_energy": "O 91%", "motion": "bends PO₄ groups"}, {"frequency_cm-1": 520, "symmetry": "Au", "relative_intensity": null, "raman_active": false, "kinetic_energy": "O 88%", "motion": "bends PO₄ groups"}, {"frequency_cm-1": 529, "symmetry": "B1g", "relative_intensity": null, "raman_active": true, "kinetic_energy": "O 97%", "motion": "bends PO₄ groups"}, {"frequency_cm-1": 535, "symmetry": "B2u (∥ b)", "relative_intensity": 1, "raman_active": false, "kinetic_energy": "O 78%", "motion": "bends PO₄ groups"}, {"frequency_cm-1": 536, "symmetry": "B2g", "relative_intensity": null, "raman_active": true, "kinetic_energy": "O 83%, P 17%", "motion": "bends PO₄ groups"}, {"frequency_cm-1": 538, "symmetry": "B1g", "relative_intensity": null, "raman_active": true, "kinetic_energy": "O 63%, P 28%", "motion": "bends PO₄ groups"}, {"frequency_cm-1": 542, "symmetry": "Ag", "relative_intensity": null, "raman_active": true, "kinetic_energy": "O 83%", "motion": "bends PO₄ groups"}, {"frequency_cm-1": 543, "symmetry": "B3u (∥ a)", "relative_intensity": 12, "raman_active": false, "kinetic_energy": "O 60%, P 36%", "motion": "bends PO₄ groups"}, {"frequency_cm-1": 555, "symmetry": "B1u (∥ c)", "relative_intensity": 2, "raman_active": false, "kinetic_energy": "O 65%, P 22%", "motion": "bends PO₄ groups"}, {"frequency_cm-1": 561, "symmetry": "B2g", "relative_intensity": null, "raman_active": true, "kinetic_energy": "O 57%, P 31%", "motion": "bends PO₄ groups"}, {"frequency_cm-1": 568, "symmetry": "Au", "relative_intensity": null, "raman_active": false, "kinetic_energy": "O 86%", "motion": "bends PO₄ groups"}, {"frequency_cm-1": 573, "symmetry": "B1g", "relative_intensity": null, "raman_active": true, "kinetic_energy": "O 88%", "motion": "bends PO₄ groups"}, {"frequency_cm-1": 576, "symmetry": "B3g", "relative_intensity": null, "raman_active": true, "kinetic_energy": "O 86%", "motion": "bends PO₄ groups"}, {"frequency_cm-1": 577, "symmetry": "B1u (∥ c)", "relative_intensity": 12, "raman_active": false, "kinetic_energy": "O 78%, P 20%", "motion": "bends PO₄ groups"}, {"frequency_cm-1": 584, "symmetry": "B3u (∥ a)", "relative_intensity": 2, "raman_active": false, "kinetic_energy": "O 72%, P 17%", "motion": "bends PO₄ groups"}, {"frequency_cm-1": 598, "symmetry": "B3g", "relative_intensity": null, "raman_active": true, "kinetic_energy": "O 75%, P 18%", "motion": "bends PO₄ groups"}, {"frequency_cm-1": 599, "symmetry": "Ag", "relative_intensity": null, "raman_active": true, "kinetic_energy": "O 66%, P 29%", "motion": "bends PO₄ groups"}, {"frequency_cm-1": 600, "symmetry": "B3u (∥ a)", "relative_intensity": 0, "raman_active": false, "kinetic_energy": "O 74%, P 16%", "motion": "bends PO₄ groups"}, {"frequency_cm-1": 621, "symmetry": "B1u (∥ c)", "relative_intensity": 0, "raman_active": false, "kinetic_energy": "O 69%, P 18%", "motion": "bends PO₄ groups"}, {"frequency_cm-1": 627, "symmetry": "B3g", "relative_intensity": null, "raman_active": true, "kinetic_energy": "O 82%, P 18%", "motion": "bends PO₄ groups"}, {"frequency_cm-1": 636, "symmetry": "B2u (∥ b)", "relative_intensity": 29, "raman_active": false, "kinetic_energy": "O 75%, P 20%", "motion": "bends PO₄ groups"}, {"frequency_cm-1": 678, "symmetry": "Ag", "relative_intensity": null, "raman_active": true, "kinetic_energy": "O 75%, P 25%", "motion": "bends PO₄ groups"}, {"frequency_cm-1": 682, "symmetry": "B2g", "relative_intensity": null, "raman_active": true, "kinetic_energy": "O 83%, P 16%", "motion": "bends PO₄ groups"}, {"frequency_cm-1": 691, "symmetry": "Au", "relative_intensity": null, "raman_active": false, "kinetic_energy": "O 70%, P 24%", "motion": "bends PO₄ groups"}, {"frequency_cm-1": 696, "symmetry": "B2u (∥ b)", "relative_intensity": 5, "raman_active": false, "kinetic_energy": "O 83%", "motion": "bends PO₄ groups"}, {"frequency_cm-1": 829, "symmetry": "B3u (∥ a)", "relative_intensity": 39, "raman_active": false, "kinetic_energy": "O 60%, P 38%", "motion": "stretches P–O antisymmetrically"}, {"frequency_cm-1": 834, "symmetry": "B1u (∥ c)", "relative_intensity": 7, "raman_active": false, "kinetic_energy": "O 64%, P 35%", "motion": "stretches P–O antisymmetrically"}, {"frequency_cm-1": 839, "symmetry": "B1g", "relative_intensity": null, "raman_active": true, "kinetic_energy": "O 66%, P 34%", "motion": "stretches P–O antisymmetrically"}, {"frequency_cm-1": 894, "symmetry": "Au", "relative_intensity": null, "raman_active": false, "kinetic_energy": "O 86%", "motion": "stretches P–O"}, {"frequency_cm-1": 903, "symmetry": "B2u (∥ b)", "relative_intensity": 15, "raman_active": false, "kinetic_energy": "O 86%", "motion": "stretches P–O"}, {"frequency_cm-1": 904, "symmetry": "B3g", "relative_intensity": null, "raman_active": true, "kinetic_energy": "O 65%, P 34%", "motion": "stretches P–O antisymmetrically"}, {"frequency_cm-1": 906, "symmetry": "B2g", "relative_intensity": null, "raman_active": true, "kinetic_energy": "O 83%, P 17%", "motion": "stretches P–O"}, {"frequency_cm-1": 914, "symmetry": "B3u (∥ a)", "relative_intensity": 50, "raman_active": false, "kinetic_energy": "O 63%, P 37%", "motion": "stretches P–O antisymmetrically"}, {"frequency_cm-1": 923, "symmetry": "Ag", "relative_intensity": null, "raman_active": true, "kinetic_energy": "O 87%", "motion": "stretches P–O"}, {"frequency_cm-1": 931, "symmetry": "B1u (∥ c)", "relative_intensity": 15, "raman_active": false, "kinetic_energy": "O 78%, P 21%", "motion": "stretches P–O"}, {"frequency_cm-1": 947, "symmetry": "Ag", "relative_intensity": null, "raman_active": true, "kinetic_energy": "O 86%", "motion": "stretches P–O"}, {"frequency_cm-1": 964, "symmetry": "B2g", "relative_intensity": null, "raman_active": true, "kinetic_energy": "O 70%, P 30%", "motion": "stretches P–O antisymmetrically"}, {"frequency_cm-1": 1046, "symmetry": "B1u (∥ c)", "relative_intensity": 6, "raman_active": false, "kinetic_energy": "O 85%", "motion": "stretches P–O"}, {"frequency_cm-1": 1071, "symmetry": "Ag", "relative_intensity": null, "raman_active": true, "kinetic_energy": "O 81%, P 19%", "motion": "stretches P–O"}, {"frequency_cm-1": 1114, "symmetry": "Au", "relative_intensity": null, "raman_active": false, "kinetic_energy": "O 80%, P 20%", "motion": "stretches P–O"}, {"frequency_cm-1": 1126, "symmetry": "B2u (∥ b)", "relative_intensity": 66, "raman_active": false, "kinetic_energy": "O 58%, P 42%", "motion": "stretches P–O antisymmetrically"}, {"frequency_cm-1": 1135, "symmetry": "Ag", "relative_intensity": null, "raman_active": true, "kinetic_energy": "O 76%, P 23%", "motion": "stretches P–O antisymmetrically"}, {"frequency_cm-1": 1145, "symmetry": "B2u (∥ b)", "relative_intensity": 7, "raman_active": false, "kinetic_energy": "O 72%, P 27%", "motion": "stretches P–O antisymmetrically"}, {"frequency_cm-1": 1158, "symmetry": "B1g", "relative_intensity": null, "raman_active": true, "kinetic_energy": "O 56%, P 43%", "motion": "stretches P–O antisymmetrically"}, {"frequency_cm-1": 1168, "symmetry": "B3g", "relative_intensity": null, "raman_active": true, "kinetic_energy": "O 55%, P 45%", "motion": "stretches P–O antisymmetrically"}, {"frequency_cm-1": 1171, "symmetry": "B1u (∥ c)", "relative_intensity": 100, "raman_active": false, "kinetic_energy": "O 56%, P 44%", "motion": "stretches P–O antisymmetrically"}, {"frequency_cm-1": 1172, "symmetry": "B2g", "relative_intensity": null, "raman_active": true, "kinetic_energy": "O 72%, P 28%", "motion": "stretches P–O antisymmetrically"}, {"frequency_cm-1": 1178, "symmetry": "B3u (∥ a)", "relative_intensity": 0, "raman_active": false, "kinetic_energy": "O 55%, P 45%", "motion": "stretches P–O antisymmetrically"}, {"frequency_cm-1": 1191, "symmetry": "B3g", "relative_intensity": null, "raman_active": true, "kinetic_energy": "O 57%, P 43%", "motion": "stretches P–O antisymmetrically"}]}, "ground_state": {"method": "r²SCAN+U", "program": "dft", "energy_above_hull_meV_per_atom": 0, "magnetic_order": "antiferromagnetic"}, "notes_on_the_results": {"notes": ["The Born charges, as means over directions and each element's atoms, are 3.37 for Cr, 3.92 for P and −1.82 for O. A line's dipole needn't follow from the mean Born charges, since their principal values run from 2.36 to 4.39 for Cr, from 2.97 to 4.89 for P and from −3.42 to −0.75 for O."]}, "run_times": {"this_property": ["r²SCAN+U finite-difference Γ-point phonons with their ground state (72 atoms, 24 k-points, spin-polarised): 29 min on 16 vCPUs (AMD EPYC).", "r²SCAN+U single point with Berry-phase polarisation, 32 runs (72 atoms, 45 k-points, spin-polarised): 7.4 to 28 min each on 16 vCPUs (AMD EPYC), summing to 12 h.", "HSE06 single point (72 atoms, 8 k-points, spin-polarised): 2.4 min on 16 vCPUs (AMD EPYC).", "HSE06 DFPT permittivity and Born charges with their ground state (72 atoms, 8 k-points, further k-points of its own for the field's response, spin-polarised): 21 min on 32 vCPUs (AMD EPYC).", "Together these used 205 vCPU-hours."]}}